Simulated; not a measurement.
{"formula": "Ti2Pd6Au", "space_group": "C2/m", "property": "plasma frequency and Fermi velocity", "method": {"name": "r²SCAN", "program": "The DFT code and BoltzTraP2 26.3.1", "known_error": "In our tests on 28 metals, its plasma frequencies missed the measured ones by 13% in the median and were mostly too high, most of all in the magnets Fe and FeSn, at 1.7 and 2.6 times the measured."}, "notes": ["BoltzTraP2 interpolated the bands from 1214 irreducible k-points. The sums over the Fermi surface are at 300 K, without spin–orbit coupling. The plasma frequency is Drude's, unscreened. All electrons are taken to have one mean free path λ, which isn't calculated. Correlations that make electrons heavier are left out."], "structure": {"cell": {"a": 8.85, "b": 3.903, "c": 8.321, "beta": 108.44}, "sites": [["Ti", "4i", 0.3228, 0, 0.7641], ["Pd", "4i", 0.0023, 0, 0.3309], ["Pd", "4i", 0.3329, 0, 0.1113], ["Pd", "4i", 0.3331, 0, 0.4443], ["Au", "2a", 0, 0, 0]], "relaxed_in": "r²SCAN", "starting_structure": "a calculated one from the Alexandria database"}, "values": {"plasma_frequency_eV": 2.97, "rms_fermi_velocity_1e5_m_per_s": 2.58, "resistivity_times_mean_free_path_1e-16_ohm_m2": 17.7, "lowest_plasma_frequency_eV": 2.68, "highest_plasma_frequency_eV": 3.37, "resistivity_times_mean_free_path_along_best_axis_1e-16_ohm_m2": 15.5, "resistivity_times_mean_free_path_along_worst_axis_1e-16_ohm_m2": 21.4}, "ground_state": {"method": "r²SCAN", "program": "dft", "energy_above_hull_meV_per_atom": 56, "magnetic_order": "none"}, "notes_on_the_results": {"notes": ["The plasma frequency is 3.37 eV at 12° from the normal to the ab plane, 2.80 at 12° from a and 2.68 along b, with a root mean square of 2.97. On their own k-mesh, these sums have 0.77 states per eV and atom at the Fermi level.", "The resistivity times λ is 15.5 × 10⁻¹⁶ Ω m² at 10° from the normal to the ab plane, 17.0 along b and 21.4 at 10° from a, with a harmonic mean of 17.7."]}, "run_times": {"this_property": ["r²SCAN single point with band energies, 6 runs (9 atoms, 320 k-points): from 7 s (bands at 164 k-points) to 32 s (bands at 432 k-points) on 16 vCPUs, summing to 1.8 min.", "BoltzTraP2, band interpolation and Boltzmann transport, 3 runs (9 atoms, 5 bands): from 3 s (164 irreducible k-points) to 7 s (1,214 irreducible k-points) on 4 vCPUs (AMD EPYC), summing to 13 s.", "Together these used 30 vCPU-minutes."]}}